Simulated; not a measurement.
{"formula": "Sc10Sb3As3", "space_group": "P-62m", "property": "orbital make-up of the electronic states", "method": {"name": "r²SCAN, with Löwdin's projections of the states", "program": "our DFT code", "known_error": "In our tests on 61 crystals, our DFT code and VASP agreed within 0.05 eV on a centre and 1 point on a share nine times in ten, but another choice of orbitals often changes a share by 10 to 60% of itself, and typically moves a centre by 0.1 eV, or by 0.3 for an early metal's d and 0.7 for a metal's p."}, "notes": ["Our DFT code projects the states on free atoms' orbitals, made orthogonal by Löwdin's method, and our own script averages over energy, so counts and shares are approximate.", "A shell's centre is the mean energy of the middle 80% of its filled states, over all its element's atoms, and its marks are the means around their 10% and 90% points. Its count includes its share of the bonds, so a formally empty shell has one too.", "Energies are from the Fermi level, and states are counted down to −17 eV. A shell may have gaps between its marks, so its centre is a mean and needn't be a level. Weight in a distant band can pull a mark far out, and the centre too.", "Densities of states are of both spins, and are converged to about 5%, except beside narrow peaks and in dips. Those at the Fermi level are averaged over about 0.1 eV, so beside a steep edge they take in its tail.", "The rest of the states lies in shells that aren't named, such as most elements' outer s, or in no orbital, as between the atoms. Most metals' empty p shells aren't projected on, so their neighbours' counts and shares take in part of that weight.", "The d shell of Sc is wide enough to take in part of the neighbours' states, so its weight in the filled states and at the Fermi level can be too high.", "These states are calculated without spin–orbit coupling, which would split Sb 5p.", "The remaining notes are on the crystal's structure and ground state.", "r²SCAN can give a metal moments that are too large, or that the real one lacks, and can choose the wrong order."], "caution": "The crystal's structure or ground state is in some doubt; see the notes after the results.", "values": {"filled_shells": {"Sc 3d": {"electrons_per_atom": 2.0, "centre_eV": -1.84, "lower_mark_eV": -5.9, "upper_mark_eV": -0.2}, "Sb 5s": {"electrons_per_atom": 1.5, "centre_eV": -10.35, "lower_mark_eV": -11.1, "upper_mark_eV": -8.7}, "Sb 5p": {"electrons_per_atom": 3.9, "centre_eV": -3.63, "lower_mark_eV": -5.2, "upper_mark_eV": -2.2}, "As 4s": {"electrons_per_atom": 1.6, "centre_eV": -11.64, "lower_mark_eV": -12.1, "upper_mark_eV": -9.5}, "As 4p": {"electrons_per_atom": 4.0, "centre_eV": -3.65, "lower_mark_eV": -5.2, "upper_mark_eV": -2.2}}, "states_at_the_fermi_level_per_eV_per_atom": 0.59, "mean_states_per_eV_per_atom_in_ranges_from_the_fermi_level": {"−1.5 to 0 eV": 0.51, "−0.3 to 0 eV": 0.65, "0 to 0.3 eV": 0.62, "0 to 1.5 eV": 0.87}, "shares_at_the_fermi_level_percent": {"Sc 3d": 88, "Sb 5p": 2, "As 4p": 2, "the rest": 8}, "states_at_the_fermi_level_per_eV_per_atom_of_its_element": {"Sc 3d": 0.84, "Sb 5s": 0.004, "Sb 5p": 0.053, "As 4s": 0.005, "As 4p": 0.052}}, "structure": {"cell": {"a": 8.216, "c": 5.798}, "sites": [["Sc", "3f", 0.2469, 0, 0], ["Sc", "3g", 0.7529, 0, 0.5], ["Sc", "4h", "1/3", "2/3", 0.2579], ["Sb", "3f", 0.6106, 0, 0], ["As", "3g", 0.3803, 0, 0.5]], "relaxed_in": "r²SCAN", "starting_structure": "a calculated one from the Alexandria database"}, "ground_state": {"method": "r²SCAN", "program": "our DFT code", "energy_above_hull_meV_per_atom": 71, "magnetic_order": "ferromagnetic", "kind_of_order_is_decided_in_this_method": false}, "notes_on_the_results": {"notes": ["Within 1.5 eV of the Fermi level the density of states, per eV and atom and averaged over about 0.1 eV, is highest (1.29) at +0.85 eV. Within 1.5 eV of the Fermi level it is lowest (0.046) at the lower end of that range.", "The remaining notes are on the crystal's structure and ground state.", "The magnetic order is undecided, since the lowest states are too close to rank with confidence."]}, "run_times": {"this_property": ["Our DFT code, r²SCAN single point with density of states, 2 runs (16 atoms, 972-point k-mesh for the density of states, spin-polarised): 91 s (150 k-points) and 2.1 min (576 k-points) on 16 vCPUs (AMD EPYC)."]}}